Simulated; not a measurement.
{"formula": "Sr2Pd4Ga3", "space_group": "Cmce", "property": "optical response and colour of a metal", "method": {"name": "r²SCAN", "program": "dft", "known_error": "In our tests on 21 metals, its reflectance near 633 nm missed the measured one by 4 percentage points in the median, but by 19 to 28 in copper, TiN and AuAl₂, and in an earlier test by 38 in VN."}, "notes": ["The spectrum is that of independent particles, without local fields or spin–orbit coupling. The free electrons' damping isn't calculated, but taken as 0.1 eV. The transitions between bands are smeared by 0.1 eV, and their lifetimes, which would smooth peaks and dips, are left out.", "A reflectance is a flat surface's at normal incidence, and the colour is that of its mirror reflection in daylight. They and ε are means over polarisations. The film is free-standing and has that mean ε, and the sunlight is AM1.5G. The sphere is far smaller than the wavelength, and a value for a range is a mean over photon energy.", "The lowest plasmon is taken as the first energy at which ε₁ rises through zero with an ε₂ under 2, or under 5 if that zero is sharp. The strongest peak of energy loss can lie far higher. Over 8 eV ε₁ often grazes zero, so the plasmon can be many eV wide, and another zero could have counted. Its energy hasn't been tested against measurement."], "structure": {"cell": {"a": 5.747, "b": 15.759, "c": 7.649}, "sites": [["Sr", "8f", 0, 0.1079, 0.4127], ["Pd", "8e", 0.25, 0.4346, 0.25], ["Pd", "8f", 0, 0.186, 0.0157], ["Ga", "4a", 0, 0, 0], ["Ga", "8e", 0.25, 0.2718, 0.25]], "relaxed_in": "r²SCAN", "starting_structure": "a calculated one from the Alexandria database"}, "values": {"unscreened_plasma_energy_of_free_electrons_eV": 3.47, "least_unscreened_plasma_energy_over_polarisations_eV": 2.98, "polarisation_of_plasmon_and_onset": "along c", "lowest_plasmon_eV": 12.6, "interband_onset_eV": null, "reflectance_percent": {"450 nm": 45, "550 nm": 57, "633 nm": 59, "650 nm": 59}, "permittivity_at_633_nm": {"ε1": -6.3, "ε2": 14}, "interband_ε2": {"0.5 eV": 95, "0.75 eV": 59, "1 eV": 38, "1.25 eV": 25, "1.5 eV": 21, "2 eV": 13, "3 eV": 9.5, "5 eV": 5.5}, "plasmonic_quality_−ε1/ε2_at_633_nm": 0.47, "colour_CIELAB": {"L*": 80, "a*": 0, "b*": 10, "C*": 10}, "sunlight_absorbed_by_an_opaque_piece_percent": 37, "daylight_through_a_10_nm_film_percent": 36, "width_of_hyperbolic_range_eV": 0.0, "absorption_of_a_small_sphere_in_water_um2_per_um3": {"400 to 700 nm": 25, "700 to 1350 nm": 5.2}, "mean_interband_ε2_from_800_to_2500_nm": 44}, "ground_state": {"method": "r²SCAN", "program": "dft", "energy_above_hull_meV_per_atom": 62, "magnetic_order": "none"}, "notes_on_the_results": {"notes": ["The free electrons' plasma energy is 3.47 eV (3.5 along a, 3.0 along b and 3.9 along c). The plasmon is given for light polarised along c, where the crystal conducts best. That polarisation's ε₁ first rises through zero at 7.41 eV, but with an ε₂ of 3.2 that is too damped to count as a plasmon. With such a loss a zero counts only if its width is under a fifth of its energy, and this one's width is more than that energy. The lowest zero that is sharp, or has little loss, is the plasmon at 12.60 eV.", "For light polarised along c, the ε₂ of the transitions between bands is already over 1 at 0.3 eV, the lowest energy that is looked at, so no onset is given. A clear window, in which it stays under 1 just above the plasmon, is looked for only where the plasmon lies under 5 eV.", "At 633 nm, depending on the polarisation, it reflects 56% along a, 59% along b and 62% along c, a contrast of 6 points.", "The absorption of a small sphere of it in water has no strong, clear peak between 0.5 and 5 eV, but rises to 76 μm² per μm³ by 5 eV. The sphere's plasmon needs ε₁ near −3.5 and a small ε₂.", "From 6.67 eV to 7.85 eV, ε₁ is negative for one polarisation and positive for another, and that is the widest of several such stretches. But to count as hyperbolic it has to be larger in size than ε₂ in both, and no such range is 0.05 eV wide. Within that stretch it comes nearest at 6.78 eV, where ε is 0.30 + 3.0i along a, 0.09 + 3.1i along b and −0.31 + 3.2i along c."]}, "run_times": {"this_property": ["r²SCAN single point with independent-particle optics (18 atoms, 200 k-points, 100-point k-mesh for the optics, 292 bands, k·p interpolation between the k-points): 2.1 min on 16 vCPUs (Intel Xeon)."]}}